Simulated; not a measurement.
{"series": "A free film of a compound in the phase polar orthorhombic (Pca2₁) with (001) faces, 6 layers of cations thick, at its crystal's own lattice, with 2 × (O replaced by 2 F) on each face of the cell", "what_changes": "the compound", "about": "These values are gathered from the members' own records, and the series may have further members that aren't given here. A pair of members is compared in the methods that have both. The methods disagree on it if two put it in opposite orders, each by more than any stated margin, and it's otherwise too close to tell if one is within that margin. Signs are counted likewise. A percentage is null where the mean size is within the margin. Agreement between methods doesn't show that they're right.", "quantities": [{"quantity": "the film's energy over the compound's usual crystal, against free HF and H2O at 0 K, in meV per cation", "methods_and_checks": ["Single points, in VASP unless another code is named, on r²SCAN+rVV10 structures that the learned potential PET-MAD searched, at 0 K with static nuclei. One-shot HSE06 is HSE06's energy and levels on r²SCAN+rVV10's orbitals, without self-consistency. It hasn't been checked against measurements. A search with twice the effort, from another seed, found a lower form, by over 0.02 J/m², in 3 of 34 films with an ending or moved ions that keep their phase. The largest gain was 0.09 J/m², or 8% of their mean surface energy. The records give the forms so found, but a film with no such start may have missed as much."], "members": [{"member": "HfO2", "note": "It has left its phase, as it was cut, and its middle fits the monoclinic (P2₁/c) crystal.", "r²SCAN+rVV10": -345.5, "r²SCAN": -380.4, "PBEsol": -317.0, "LDA": -385.4, "one-shot HSE06": -345.6, "HSE06": -346.9}, {"member": "ZrO2", "note": "It has left its phase, as it was cut, and its middle fits the monoclinic (P2₁/c) crystal.", "r²SCAN+rVV10": -359.2, "r²SCAN": -391.6, "PBEsol": -334.7, "LDA": -397.8, "one-shot HSE06": -365.5, "HSE06": -366.8}, {"member": "Hf0.5Zr0.5O2", "note": "It has left its phase, as it was cut, and its middle fits the monoclinic (P2₁/c) crystal.", "r²SCAN+rVV10": -352.5, "r²SCAN": -386.3, "PBEsol": -326.4, "LDA": -392.4, "one-shot HSE06": -356.4, "HSE06": -357.8}], "agreement": {"margin": 3.0, "all methods": {"on_each_member's_sign": {"agree": 3, "disagree": 0}, "on_each_pair's_order": {"agree": 3, "disagree": 0}}, "r²SCAN against r²SCAN+rVV10": {"on_each_member's_sign": {"agree": 3, "disagree": 0}, "on_each_pair's_order": {"agree": 3, "disagree": 0}, "mean_difference": -33.7, "mean_absolute_difference_as_percent_of_the_mean_size": 9.6, "mean_absolute_difference_in_changes_between_members_as_percent_of_their_mean_size": 18.2}, "PBEsol against r²SCAN+rVV10": {"on_each_member's_sign": {"agree": 3, "disagree": 0}, "on_each_pair's_order": {"agree": 3, "disagree": 0}, "mean_difference": 26.4, "mean_absolute_difference_as_percent_of_the_mean_size": 7.5, "mean_absolute_difference_in_changes_between_members_as_percent_of_their_mean_size": 29.2}, "LDA against r²SCAN+rVV10": {"on_each_member's_sign": {"agree": 3, "disagree": 0}, "on_each_pair's_order": {"agree": 3, "disagree": 0}, "mean_difference": -39.5, "mean_absolute_difference_as_percent_of_the_mean_size": 11.2, "mean_absolute_difference_in_changes_between_members_as_percent_of_their_mean_size": 9.5}, "one-shot HSE06 against r²SCAN+rVV10": {"on_each_member's_sign": {"agree": 3, "disagree": 0}, "on_each_pair's_order": {"agree": 3, "disagree": 0}, "mean_difference": -3.43, "mean_absolute_difference_as_percent_of_the_mean_size": 1.0, "mean_absolute_difference_in_changes_between_members_as_percent_of_their_mean_size": 45.3}, "HSE06 against r²SCAN+rVV10": {"on_each_member's_sign": {"agree": 3, "disagree": 0}, "on_each_pair's_order": {"agree": 3, "disagree": 0}, "mean_difference": -4.77, "mean_absolute_difference_as_percent_of_the_mean_size": 1.4, "mean_absolute_difference_in_changes_between_members_as_percent_of_their_mean_size": 45.3}}}, {"quantity": "the film's gap, in eV", "methods_and_checks": ["Single points, in VASP unless another code is named, on r²SCAN+rVV10 structures that the learned potential PET-MAD searched, at 0 K with static nuclei. One-shot HSE06 is HSE06's energy and levels on r²SCAN+rVV10's orbitals, without self-consistency. The crystals' ionisation energies in HSE06, one-shot or self-consistent, against 9 from photoemission on oxides and GaN: 7% off on average (our mark is 10%), and 3 are too large in size; the changes between them are 71% off (mark 50%), and 24 of 27 go the right way. This missed our marks. A search with twice the effort, from another seed, found a lower form, by over 0.02 J/m², in 3 of 34 films with an ending or moved ions that keep their phase. The largest gain was 0.09 J/m², or 8% of their mean surface energy. The records give the forms so found, but a film with no such start may have missed as much. One-shot gaps are wider than self-consistent ones by 10% in TiO2, 32% in CeO2, and within 5% of them in our other compounds that had both."], "members": [{"member": "HfO2", "note": "It has left its phase, as it was cut, and its middle fits the monoclinic (P2₁/c) crystal.", "r²SCAN+rVV10": 4.7, "one-shot HSE06": 5.91, "HSE06": 5.82}, {"member": "ZrO2", "note": "It has left its phase, as it was cut, and its middle fits the monoclinic (P2₁/c) crystal.", "r²SCAN+rVV10": 4.46, "one-shot HSE06": 5.67, "HSE06": 5.58}, {"member": "Hf0.5Zr0.5O2", "note": "It has left its phase, as it was cut, and its middle fits the monoclinic (P2₁/c) crystal.", "r²SCAN+rVV10": 4.44, "one-shot HSE06": 5.64, "HSE06": 5.55}], "agreement": {"margin": 0.05, "all methods": {"on_each_member's_sign": {"agree": 3, "disagree": 0}, "on_each_pair's_order": {"agree": 2, "disagree": 0, "too_close_to_tell": 1}}, "one-shot HSE06 against r²SCAN+rVV10": {"on_each_member's_sign": {"agree": 3, "disagree": 0}, "on_each_pair's_order": {"agree": 2, "disagree": 0, "too_close_to_tell": 1}, "mean_difference": 1.21, "mean_absolute_difference_as_percent_of_the_mean_size": 26.6, "mean_absolute_difference_in_changes_between_members_as_percent_of_their_mean_size": 3.8}, "HSE06 against r²SCAN+rVV10": {"on_each_member's_sign": {"agree": 3, "disagree": 0}, "on_each_pair's_order": {"agree": 2, "disagree": 0, "too_close_to_tell": 1}, "mean_difference": 1.12, "mean_absolute_difference_as_percent_of_the_mean_size": 24.6, "mean_absolute_difference_in_changes_between_members_as_percent_of_their_mean_size": 3.8}}}, {"quantity": "the vacuum's level beside the polarisation's negative face, over that beside its positive one, in eV", "methods_and_checks": ["Single points, in VASP unless another code is named, on r²SCAN+rVV10 structures that the learned potential PET-MAD searched, at 0 K with static nuclei. One-shot HSE06 is HSE06's energy and levels on r²SCAN+rVV10's orbitals, without self-consistency. It hasn't been checked against measurements. A search with twice the effort, from another seed, found a lower form, by over 0.02 J/m², in 3 of 34 films with an ending or moved ions that keep their phase. The largest gain was 0.09 J/m², or 8% of their mean surface energy. The records give the forms so found, but a film with no such start may have missed as much."], "members": [{"member": "HfO2", "note": "It has left its phase, as it was cut, and its middle fits the monoclinic (P2₁/c) crystal.", "r²SCAN+rVV10": 0.0, "r²SCAN": 0.0, "PBEsol": 0.0, "LDA": 0.0}, {"member": "ZrO2", "note": "It has left its phase, as it was cut, and its middle fits the monoclinic (P2₁/c) crystal.", "r²SCAN+rVV10": 0.0, "r²SCAN": 0.0, "PBEsol": 0.0, "LDA": 0.0}, {"member": "Hf0.5Zr0.5O2", "note": "It has left its phase, as it was cut, and its middle fits the monoclinic (P2₁/c) crystal.", "r²SCAN+rVV10": 0.0, "r²SCAN": 0.0, "PBEsol": 0.0, "LDA": 0.0}], "agreement": {"margin": 0.05, "all methods": {"on_each_member's_sign": {"agree": 0, "disagree": 0, "too_close_to_tell": 3}, "on_each_pair's_order": {"agree": 0, "disagree": 0, "too_close_to_tell": 3}}, "r²SCAN against r²SCAN+rVV10": {"on_each_member's_sign": {"agree": 0, "disagree": 0, "too_close_to_tell": 3}, "on_each_pair's_order": {"agree": 0, "disagree": 0, "too_close_to_tell": 3}, "mean_difference": 0.0, "mean_absolute_difference_as_percent_of_the_mean_size": null, "mean_absolute_difference_in_changes_between_members_as_percent_of_their_mean_size": null}, "PBEsol against r²SCAN+rVV10": {"on_each_member's_sign": {"agree": 0, "disagree": 0, "too_close_to_tell": 3}, "on_each_pair's_order": {"agree": 0, "disagree": 0, "too_close_to_tell": 3}, "mean_difference": 0.0, "mean_absolute_difference_as_percent_of_the_mean_size": null, "mean_absolute_difference_in_changes_between_members_as_percent_of_their_mean_size": null}, "LDA against r²SCAN+rVV10": {"on_each_member's_sign": {"agree": 0, "disagree": 0, "too_close_to_tell": 3}, "on_each_pair's_order": {"agree": 0, "disagree": 0, "too_close_to_tell": 3}, "mean_difference": 0.0, "mean_absolute_difference_as_percent_of_the_mean_size": null, "mean_absolute_difference_in_changes_between_members_as_percent_of_their_mean_size": null}}}]}